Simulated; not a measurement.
{"formula": "CuCrHfS4", "space_group": "P2/m", "property": "electric field gradients and quadrupole couplings", "method": {"name": "r²SCAN", "program": "dft", "known_error": "In our tests on 74 crystals, none a known magnet or with a U, 83 quadrupole couplings lay typically 10% from the measured ones, but small ones can be far off, and in four salts with nearly degenerate d orbitals Fe's Mössbauer splittings were mostly 1.6 to 3 times too large."}, "notes": ["The gradients are for atoms at rest. Vzz is the tensor's principal value of largest size. A coupling is the size of eQVzz/h, for the isotope's tabulated quadrupole moment Q (Stone, IAEA, INDC(NDS)-0833, 2021). A site's number counts its element's sites in the structure's order.", "Spin–orbit coupling is left out, which can move the gradients at and beside Hf. In our tests it moved some heavy elements' by next to nothing, and Bi's in Bi₂Se₃ by over half.", "The gradients are those of the magnetic state, whose order, uneven filling of the orbitals or slight distortion can give a site a gradient or an asymmetry that the structure's symmetry forbids. Where it makes a site's atoms differ, the largest is given. An NQR line leaves out the hyperfine field of that order, which would split it.", "The remaining notes are on the crystal's structure and ground state.", "r²SCAN can choose the wrong magnetic order, or give one to a crystal that really has none."], "caution": "Some of these results are doubtful; see the notes after them.", "structure": {"cell": {"a": 6.089, "b": 3.598, "c": 12.14, "beta": 98.19}, "sites": [["Cu", "1a", 0, 0, 0], ["Cu", "1h", 0.5, 0.5, 0.5], ["Cr", "2m", 0.0529, 0, 0.2476], ["Hf", "2n", 0.5484, 0.5, 0.24], ["S", "2m", 0.3383, 0, 0.121], ["S", "2m", 0.2471, 0, 0.6399], ["S", "2n", 0.1287, 0.5, 0.8696], ["S", "2n", 0.2343, 0.5, 0.3591]], "relaxed_in": "r²SCAN", "starting_structure": "a calculated one from the Materials Project"}, "values": {"sites": {"Cu1": {"Vzz_1e21_V_per_m2": -1.94, "asymmetry": 0.97, "isotope": "63Cu", "quadrupole_coupling_size_MHz": 10.3, "highest_NQR_line_MHz": 5.91}, "Cu2": {"Vzz_1e21_V_per_m2": -8.3, "asymmetry": 0.36, "Vzz_axis": "towards a neighbouring S", "isotope": "63Cu", "quadrupole_coupling_size_MHz": 44.1, "highest_NQR_line_MHz": 22.5}, "Cr": {"Vzz_1e21_V_per_m2": -1.13, "asymmetry": 0.97, "isotope": "53Cr", "quadrupole_coupling_size_MHz": 4.11, "highest_NQR_line_MHz": 2.36}, "Hf": {"Vzz_1e21_V_per_m2": -3.66, "asymmetry": 0.1, "isotope": "177Hf", "quadrupole_coupling_size_MHz": 298, "highest_NQR_line_MHz": 63.8}, "S1": {"Vzz_1e21_V_per_m2": -3.78, "asymmetry": 0.95, "isotope": "33S", "quadrupole_coupling_size_MHz": 6.34, "highest_NQR_line_MHz": 3.62}, "S2": {"Vzz_1e21_V_per_m2": 4.95, "asymmetry": 0.15, "isotope": "33S", "quadrupole_coupling_size_MHz": 8.31, "highest_NQR_line_MHz": 4.17}, "S3": {"Vzz_1e21_V_per_m2": 4.59, "asymmetry": 0.86, "isotope": "33S", "quadrupole_coupling_size_MHz": 7.69, "highest_NQR_line_MHz": 4.29}, "S4": {"Vzz_1e21_V_per_m2": -5.93, "asymmetry": 0.39, "isotope": "33S", "quadrupole_coupling_size_MHz": 9.95, "highest_NQR_line_MHz": 5.1}}}, "ground_state": {"method": "r²SCAN", "program": "dft", "energy_above_hull_meV_per_atom": 88, "magnetic_order": "antiferromagnetic"}, "notes_on_the_results": {"notes": ["By Löwdin's projections, Cu1's d orbitals hold 9.76 electrons, and dxy + dx²−y² − (dxz + dyz)/2 − dz² is +0.06, with z along the axis of Vzz; Cu2's d orbitals hold 9.77 electrons, and dxy + dx²−y² − (dxz + dyz)/2 − dz² is +0.13, with z along the axis of Vzz. These counts move charge from anions to cations, so they compare only between sites with like neighbours, and to about 0.03 electron. A positive imbalance makes Vzz more positive, but uneven p orbitals, which aren't counted, often outweigh it.", "Where the asymmetry is near 1, Vzz's sign and axis say little.", "The remaining notes are on the crystal's structure and ground state.", "The crystal's relaxation moved far from the starting structure.", "The crystal lies 88 meV per atom above another structure of this formula, one from the Materials Project in space group Imma.", "Without a U, the gap in r²SCAN of a compound with moments on an open d shell can be several times too narrow."]}, "run_times": {"this_property": ["r²SCAN single point with electric field gradients (28 atoms, 84 k-points, spin-polarised): 50 s on 16 vCPUs (Intel Xeon).", "r²SCAN single point (28 atoms, 84 k-points, spin-polarised): 65 s on 16 vCPUs (Intel Xeon).", "Together these used 31 vCPU-minutes."]}}